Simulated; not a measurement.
{"formula": "Sc4SeS3", "space_group": "P6_3/mmc", "property": "optical response and colour of a metal", "method": {"name": "r²SCAN", "program": "dft", "known_error": "In our tests on 21 metals, its reflectance near 633 nm missed the measured one by 4 percentage points in the median, but by 19 to 28 in copper, TiN and AuAl₂, and in an earlier test by 38 in VN."}, "notes": ["The spectrum is that of independent particles, without local fields or spin–orbit coupling. The free electrons' damping isn't calculated, but taken as 0.1 eV. The transitions between bands are smeared by 0.1 eV, and their lifetimes, which would smooth peaks and dips, are left out.", "A reflectance is a flat surface's at normal incidence, and the colour is that of its mirror reflection in daylight. They and ε are means over polarisations. The film is free-standing and has that mean ε, and the sunlight is AM1.5G. The sphere is far smaller than the wavelength, and a value for a range is a mean over photon energy. The dip is the lowest clear local minimum from 390 to 750 nm, and its place is only rough.", "The lowest plasmon is taken as the first energy at which ε₁ rises through zero with an ε₂ under 2, or under 5 if that zero is sharp. The strongest peak of energy loss can lie far higher."], "caution": "The crystal's structure or ground state is in some doubt; see the notes after the results.", "structure": {"cell": {"a": 3.701, "c": 24.694}, "sites": [["Sc", "4e", 0, 0, 0.1785], ["Sc", "4f", "1/3", "2/3", 0.0642], ["Se", "2c", "1/3", "2/3", 0.25], ["S", "2a", 0, 0, 0], ["S", "4f", "1/3", "2/3", 0.6216]], "relaxed_in": "r²SCAN", "starting_structure": "a guess, made by putting other elements into another crystal's structure, and relaxing or resizing it with learned potentials"}, "values": {"unscreened_plasma_energy_of_free_electrons_eV": 2.92, "least_unscreened_plasma_energy_over_polarisations_eV": 2.16, "polarisation_of_plasmon_and_onset": "across c", "lowest_plasmon_eV": 2.72, "interband_onset_eV": null, "width_of_clear_window_above_plasmon_eV": 0.0, "reflectance_percent": {"450 nm": 18, "550 nm": 64, "633 nm": 77, "650 nm": 78}, "permittivity_at_633_nm": {"ε1": -8.5, "ε2": 4.1}, "dip_in_reflectance": {"wavelength_nm": 390, "reflectance_percent": 10}, "interband_ε2": {"0.5 eV": 94, "0.75 eV": 36, "1 eV": 20, "1.25 eV": 30, "1.5 eV": 16, "2 eV": 3.7, "3 eV": 2.1, "5 eV": 5.9}, "plasmonic_quality_−ε1/ε2_at_633_nm": 2.1, "colour_CIELAB": {"L*": 84, "a*": -4, "b*": 48, "C*": 48}, "sunlight_absorbed_by_an_opaque_piece_percent": 35, "daylight_through_a_10_nm_film_percent": 69, "width_of_hyperbolic_range_eV": 0.0, "absorption_of_a_small_sphere_in_water_um2_per_um3": {"400 to 700 nm": 47, "700 to 1350 nm": 4.8}, "mean_interband_ε2_from_800_to_2500_nm": 33}, "ground_state": {"method": "r²SCAN", "program": "dft", "energy_above_hull_meV_per_atom": 12, "magnetic_order": "none"}, "notes_on_the_results": {"notes": ["The free electrons' plasma energy is 2.92 eV (3.2 across c and 2.2 along c). The plasmon is given for light polarised across c, where the crystal conducts best. With the transitions between bands, the lowest plasmon lies at 2.72 eV, where that polarisation's ε₁ rises through zero and ε₂, with the free electrons' part, is 1.4. By axis, the lowest plasmons are: 2.72 eV across c and none under 8 eV (a zero at 0.70 eV is too damped) along c.", "Up to 8 eV, the mean ε₂ of the transitions between bands has a local peak of 30 at 1.2 eV. For light polarised across c, the ε₂ of the transitions between bands is already over 1 at 0.3 eV, the lowest energy that is looked at, so no onset is given. It is over 1 at the plasmon, so no clear window, in which it would stay under 1, opens there.", "Between 0.5 and 5 eV, a small sphere of it in water absorbs with its most prominent peak at 2.37 eV, where its cross-section for each volume is 96 μm² per μm³ and ε is −2.7 + 2.2i for the polarisation that absorbs most. The sphere's plasmon needs ε₁ near −3.5 and a small ε₂.", "From 0.71 eV to 1.24 eV, ε₁ is negative for one polarisation and positive for another, and that is the widest of several such stretches. But to count as hyperbolic it has to be larger in size than ε₂ in both, and no such range is 0.05 eV wide. Within that stretch it comes nearest at 1.00 eV, where ε is −34 + 17i across c and 25 + 28i along c.", "The remaining notes are on the crystal's structure and ground state.", "Learned potentials relaxed some other structures of this formula and put them higher, and DFT didn't calculate them, so one may still be lower."]}, "run_times": {"this_property": ["r²SCAN single point with independent-particle optics (16 atoms, 288 k-points, 126 empty bands): 68 min on 4 vCPUs (AMD EPYC)."]}}